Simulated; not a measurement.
{"reaction": "SiH3(iPr) → SiH3 + iPr", "what": "Loss of iPr from isopropylsilane as a radical, in the gas", "ligands": {"iPr": "isopropyl"}, "about": "Each species is calculated as one uncharged molecule in vacuum, in its lowest form found, whatever its form in a real solid, liquid or vapour. Molecules are chosen to fill series, and some have never been made.", "series": ["Loss of iPr from MH3(iPr) as a radical, in the gas", "Loss of X from SiH3X as a radical, in the gas", "Loss of iPr from Si(iPr)Z3 as a radical, in the gas"], "method": {"program": "The DFT code, in Gaussian basis sets, with all electrons and scalar relativity (X2C).", "structures": "Shapes, conformers and spins were searched with the learned potential OrbMol-v2. The lowest few of each spin were then relaxed in PBE0-D3(BJ), which also gave the harmonic vibrations. That used x2c-TZVPPall on C and H, and the energies' basis on other atoms.", "energies": "Single points on those structures, each with a search for lower electronic states, in x2c-TZVPPall (quadruple zeta from K on) with added diffuse functions, and with no counterpoise correction. Open shells are unrestricted, and so is a singlet where that lowers it. Each species has the spin that is lowest in ωB97M-V, which is the main method. ωB97M(2) is a double hybrid.", "CCSD(T)": "On restricted Hartree–Fock orbitals, in x2c-TZVPPall, plus MP2's change on going to x2c-QZVPPall with added diffuse functions. Hf to Hg instead have cc-pwCVTZ-PP and cc-pwCVQZ-PP, with core potentials. The valence is correlated, with any shells just under it, and the rest is frozen. It isn't extrapolated to a complete basis.", "thermal_terms": "An ideal gas at 1 bar, of rigid rotors with PBE0-D3(BJ)'s unscaled harmonic vibrations. The entropy of modes under about 100 cm⁻¹ is damped by Grimme's formula. Only one conformer counts, so entropies and free energies of floppy molecules are rough. All the methods share these terms, and the spin–orbit shift.", "charges_and_bond_orders": "Intrinsic charges and spin populations come from the DFT code's own form of intrinsic atomic orbitals, and bond orders are Wiberg–Mayer indices in similar orbitals.", "spin_orbit_coupling": "Only degenerate radicals' first-order lowering is counted, from their PBE0 orbitals, or for a free atom from the DFT code's built-in PBE atom."}, "check_against_measurements": "On 36 measured main-group bond enthalpies (nearly all to H, halogens or alkyls, and none of them to Ga or In), ωB97M-V is off by a mean of 10 kJ/mol (3.1%), and passes the marks that were set beforehand. Its changes between like molecules are 18% off, and 40 of the 40 clear ones have the right sign. The other methods' mean errors are PBE0-D3(BJ) 4.7% on 39, r²SCAN-D4 5.4% on 39, ωB97M(2) 3.3%, CCSD(T) 3.3% on 38. Cases that the two ωB97M functionals were probably fitted to don't count for those.", "check_of_the_search": "Of 139 random reactions that were searched again, with 2.5 times the effort and other random starts, 0 of 263 species and 2 of 32 saddles came out over 4 kJ/mol lower. The largest fall in a barrier was 41 kJ/mol (13%). The reaction enthalpies moved by a mean of 0.1 kJ/mol (0.04%). That leaves out 1 whose repeat hadn't ended.", "products_less_reactants": {"enthalpy_at_298_K_kJ_per_mol": {"ωB97M-V": 342.9, "PBE0-D3(BJ)": 321.0, "r²SCAN-D4": 302.9, "ωB97M(2)": 345.9, "CCSD(T)": 338.8}, "agreement": "The 5 values agree on its sign. They span 43 kJ/mol, or 13% of ωB97M-V's.", "its_parts_kJ_per_mol": {"ωB97M-V electronic energy": 359.9, "spin–orbit shift": 0.0, "PBE0-D3(BJ) zero-point energy": -23.3, "heating to 298 K": 6.4}, "PBE0-D3(BJ)_entropy_at_298_K_J_per_mol_K": 177, "ωB97M-V_Gibbs_energy_at_1_bar_kJ_per_mol": {"298 K": 290, "500 K": 255, "700 K": 220}, "D3(BJ)_dispersion's_part_of_PBE0's_value_kJ_per_mol": 9.8}, "the_broken_bond_in_PBE0-D3(BJ)": {"ligand": "iPr", "distances_Å": {"Si–C": 1.883}, "bond_order": 0.91, "relaxed_force_constant_N_per_m": 271, "ligand's_intrinsic_charge_e": -0.24, "ligand's_Bader_charge_e": -0.67, "electronic_energy_to_part_the_unrelaxed_fragments_kJ_per_mol": 375, "their_relaxation_afterwards_kJ_per_mol": {"the rest": -2, "the ligand": -36}}, "ceilings_on_the_rate": {"method": "A rough ceiling, as no path was searched: the equilibrium constant, times the rate at which the two products would rejoin if every collision of hard spheres 5 Å across did so, and at most kT/h. A barrier to rejoining, a change of spin or the need to line up makes the real rate lower, perhaps by powers of ten. It's the forward rate alone, in the high-pressure limit, so a small molecule at a reactor's pressure can be far slower, and a surface far faster. The rates aren't checked against measurements, and an error of 10 kJ/mol changes one 8-fold at 300 °C. The methods share their entropies, whose error can be tenfold too, and isn't in the spread.", "200 °C": {"log10_of_the_rate_per_s": {"ωB97M-V": -18.7, "PBE0-D3(BJ)": -16.2, "r²SCAN-D4": -14.3, "ωB97M(2)": -19.0, "CCSD(T)": -18.2}, "spread_across_methods_in_powers_of_ten": 4.7, "in_ωB97M-V": {"set_by": "the products' parting", "ΔH_kJ_per_mol": 343, "log10_of_the_prefactor_of_exp(−ΔH/RT)_per_s": 19.2}}, "300 °C": {"log10_of_the_rate_per_s": {"ωB97M-V": -12.1, "PBE0-D3(BJ)": -10.1, "r²SCAN-D4": -8.5, "ωB97M(2)": -12.4, "CCSD(T)": -11.7}, "spread_across_methods_in_powers_of_ten": 3.9, "in_ωB97M-V": {"set_by": "the products' parting", "ΔH_kJ_per_mol": 343, "log10_of_the_prefactor_of_exp(−ΔH/RT)_per_s": 19.1}}, "400 °C": {"log10_of_the_rate_per_s": {"ωB97M-V": -7.5, "PBE0-D3(BJ)": -5.8, "r²SCAN-D4": -4.4, "ωB97M(2)": -7.8, "CCSD(T)": -7.2}, "spread_across_methods_in_powers_of_ten": 3.3, "in_ωB97M-V": {"set_by": "the products' parting", "ΔH_kJ_per_mol": 342, "log10_of_the_prefactor_of_exp(−ΔH/RT)_per_s": 19.0}}}, "species": [{"species": "SiH3(iPr)", "name": "isopropylsilane", "formula": "C3H10Si", "spin": "singlet", "starts_relaxed": {"by the learned potential": 16, "by DFT, until clearly higher": 1}, "in_PBE0-D3(BJ)": {"bonds_to_the_centre": [{"ligand": "H", "count": 3, "distances_Å": {"Si–H": 1.488}, "bond_order": 0.96, "relaxed_force_constant_N_per_m": 278, "ligand's_intrinsic_charge_e": -0.12}, {"ligand": "iPr", "count": 1, "distances_Å": {"Si–C": 1.883}, "bond_order": 0.91, "relaxed_force_constant_N_per_m": 271, "ligand's_intrinsic_charge_e": -0.24}], "angles_degrees": {"C–Si–H": [110, 111], "H–Si–H": [108, 109]}, "centre's_charge_e": {"intrinsic": 0.62, "Bader": 2.7}, "dipole_moment_D": 0.9, "highest_filled_level_eV": -8.12, "orbital_gap_eV": 7.92, "zero_point_energy_kJ_per_mol": 309.8, "entropy_at_298_K_J_per_mol_K": 327, "strongest_harmonic_infrared_bands_[cm⁻¹,km/mol]": [[922, 213], [944, 76], [2205, 320], [3030, 71], [3097, 53]], "atoms_Å": "Si 0.000 0.000 0.000; H -0.231 1.382 0.502; H -0.547 -0.960 1.000; H -0.749 -0.174 -1.275; C 2.074 -1.724 -0.810; C 1.837 -0.324 -0.252; C 2.614 -0.102 1.043; H 3.140 -1.902 -0.980; H 1.725 -2.490 -0.111; H 1.555 -1.882 -1.758; H 2.179 0.409 -0.993; H 2.288 -0.798 1.821; H 3.685 -0.265 0.888; H 2.485 0.911 1.430"}}, {"species": "SiH3", "name": "silyl radical", "formula": "H3Si", "spin": "doublet", "⟨S²⟩_in_ωB97M-V": 0.751, "starts_relaxed": {"by the learned potential": 16, "by DFT, until clearly higher": 3}, "in_PBE0-D3(BJ)": {"bonds_to_the_centre": [{"ligand": "H", "count": 3, "distances_Å": {"Si–H": 1.485}, "bond_order": 0.98, "relaxed_force_constant_N_per_m": 282, "ligand's_intrinsic_charge_e": -0.1}], "angles_degrees": {"H–Si–H": [111]}, "centre's_charge_e": {"intrinsic": 0.3, "Bader": 2.0}, "centre's_intrinsic_spin_population": 1.01, "dipole_moment_D": 0.01, "highest_filled_level_eV": -6.4, "orbital_gap_eV": 3.84, "zero_point_energy_kJ_per_mol": 55.4, "entropy_at_298_K_J_per_mol_K": 217, "strongest_harmonic_infrared_bands_[cm⁻¹,km/mol]": [[746, 54], [925, 114], [2195, 7], [2235, 209]], "atoms_Å": "Si 0.000 0.000 0.000; H 1.078 -0.775 -0.666; H 0.330 1.447 0.047; H -0.283 -0.531 1.358"}}, {"species": "iPr", "name": "isopropyl radical", "formula": "C3H7", "smiles": "C[CH]C", "spin": "doublet", "⟨S²⟩_in_ωB97M-V": 0.754}], "run_times": ["search over shapes, conformers and spins, with the learned potential OrbMol-v2, 3 runs (4 to 14 atoms): 11 to 19 s each on 4 vCPUs (AMD EPYC, Intel Xeon).", "PBE0-D3(BJ) relaxations and vibrations, in the DFT code, 3 runs (4 to 14 atoms): 10 to 49 s each on 4 vCPUs (AMD EPYC, Intel Xeon).", "single points in four functionals, with PBE0's charges and bond orders, in the DFT code, 3 runs (4 to 14 atoms): 11 to 51 s each on 4 vCPUs (AMD EPYC).", "CCSD(T) in a triple-zeta basis, and MP2 in a quadruple-zeta one, in the DFT code (14 atoms): 36 s on 16 vCPUs (AMD EPYC).", "CCSD(T) in a triple-zeta basis, and MP2 in a quadruple-zeta one, in the DFT code (4 atoms): 4 s on 4 vCPUs (AMD EPYC).", "CCSD(T) in a triple-zeta basis, and MP2 in a quadruple-zeta one, in the DFT code (10 atoms): 24 s on 8 vCPUs (AMD EPYC).", "PBE0-D3(BJ) single points of the two unrelaxed fragments, in the DFT code (4 atoms): 7 s on 4 vCPUs (AMD EPYC)."]}